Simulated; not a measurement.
{"formula": "Zr4IrCu", "space_group": "P4/mmm", "property": "relaxed structure and formation energy", "method": {"name": "r²SCAN", "program": "dft", "known_error": "On alloys and other crystals with few anions or none in our tests, it missed measured formation enthalpies by 0.05 eV per atom and volumes by 1.5% on average. Its competing phases and elements may have used any of our builds. Put on one zero, their energies agreed within 0.13 meV per atom in nine of ten, but about one magnetic run in fifty ended in another state."}, "notes": ["The values with spin–orbit coupling rest on a further run, with no atom moved and the spins started along c. All the others leave it out.", "The hull is built from a list of measured and predicted phases of these elements, in the same method. Most of those were relaxed by a learned potential and then loosely by DFT, which in a few left the potential's cell as it was.", "In our tests the cohesive energies of 22 transition metals missed by 0.4 eV per atom on average, and a compound carries its elements' errors in proportion.", "The states at the Fermi level are averaged over about 0.1 eV.", "A label such as Zr1 counts that element's sites, in the structure's order.", "The formation energy is relative to ω-Zr (lower in r²SCAN than its usual form), fcc Ir and fcc Cu."], "caution": "Some of these results are doubtful; see the notes after them.", "values": {"formation_energy_eV_per_atom": -0.379, "energy_above_hull_meV_per_atom": 68, "cohesive_energy_eV_per_atom": 6.01, "band_gap_eV": 0.0, "states_at_fermi_level_per_eV_per_atom": 0.62, "unenhanced_sommerfeld_coefficient_mJ_per_K2_per_mol_of_atoms": 1.46, "density_g_per_cm3": 8.82, "volume_Å3_per_atom": 19.47, "magnetic_order": "ferromagnetic", "kind_of_order_is_decided_in_this_method": false, "net_moment_μB_per_formula_unit": 0.06, "formation_energy_with_spin_orbit_eV_per_atom": -0.375, "band_gap_with_spin_orbit_eV": 0.0, "states_at_fermi_level_with_spin_orbit_per_eV_per_atom": 0.6, "dimensions_of_bonding": 3, "is_polar": false, "nearest_neighbours_Å": {"Zr–Ir": 2.84, "Zr–Cu": 2.88}, "neighbours": {"Zr1": "4 Cu at 2.88 Å and 9 Zr (4 at 3.12, 4 at 3.28 and 1 at 3.41 Å)", "Zr2": "4 Ir at 2.84 Å and 9 Zr (4 at 3.12, 4 at 3.28 and 1 at 3.30 Å)", "Ir": "8 Zr at 2.84 Å and 4 Ir at 3.28 Å", "Cu": "8 Zr at 2.88 Å and 4 Cu at 3.28 Å"}, "lowest_mixture_of_other_formulas": [{"formula": "Zr2Cu", "space_group": "I4/mmm", "share_of_atoms": 0.5, "formation_energy_eV_per_atom": -0.128, "structure_is_from": "the Materials Project"}, {"formula": "Zr2Ir", "space_group": "Pnma", "share_of_atoms": 0.5, "formation_energy_eV_per_atom": -0.765, "structure_is_from": "Alexandria"}], "energy_above_that_mixture_meV_per_atom": 68}, "structure": {"cell": {"a": 3.277, "c": 10.879}, "sites": [["Zr", "2g", 0, 0, 0.3434], ["Zr", "2h", 0.5, 0.5, 0.1515], ["Ir", "1a", 0, 0, 0], ["Cu", "1d", 0.5, 0.5, 0.5]], "relaxed_in": "r²SCAN", "before_relaxation": {"source": "a guess, made by putting other elements into a structure that a learned potential had relaxed, and scaling its cell", "space_group": "P4/mmm", "cell": {"a": 3.21, "c": 11.314}, "sites": [["Zr", "2g", 0, 0, 0.3268], ["Zr", "2h", 0.5, 0.5, 0.1476], ["Ir", "1a", 0, 0, 0], ["Cu", "1d", 0.5, 0.5, 0.5]]}}, "notes_on_the_results": {"notes": ["DFT reaches this structure both by itself and after a learned potential has taken the relaxation's first steps. No distortion of lower symmetry was looked for, except any that an order of spins or orbitals brings, so the crystal may be unstable against one.", "Another structure of this formula, one from Alexandria in space group I422, lies 48 meV per atom below the crystal. That structure has a formation energy of −0.426 eV per atom and 19.4 Å³ per atom, and is listed with 6 atoms in its primitive cell. On its own mesh of k-points, that structure's gap is zero in r²SCAN.", "The magnetic order is undecided, since the lowest states are too close to rank with confidence. DFT often gives a metal weak moments that the real one lacks, so this one's may not be real."]}, "run_times": {"relaxation_and_ground_state": ["The learned potential PET-MAD, first guess at the structure, which DFT may not use (6 atoms): 12 s on 4 vCPUs (AMD EPYC).", "r²SCAN single point, 11 runs: from 4 s (6 atoms, 256 k-points, light settings) to 30 s (12 atoms, 128 k-points, spin-polarised, light settings) on 4 vCPUs, summing to 2.4 min.", "r²SCAN relaxation, 2 runs (6 atoms, 324 k-points, spin-polarised, 6 steps): 15 to 17 s each on 16 vCPUs (Intel Xeon).", "r²SCAN relaxation (6 atoms, 144 k-points, 5 steps): 7 s on 4 vCPUs (AMD EPYC).", "r²SCAN single point with band energies (6 atoms, 726 k-points, bands at 198 k-points, spin-polarised): 17 s on 16 vCPUs (Intel Xeon).", "r²SCAN single point with density of states, 2 runs (6 atoms, 243 k-points, 1,944-point k-mesh for the density of states, spin-polarised): 8 to 11 s each on 16 vCPUs (Intel Xeon).", "r²SCAN+SOC single point with density of states (6 atoms, 243 k-points, 1,944-point k-mesh for the density of states): 32 s on 16 vCPUs (Intel Xeon).", "Together these used 37 vCPU-minutes."]}}